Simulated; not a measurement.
{"formula": "MgGaF5", "space_group": "C222_1", "property": "orbital make-up of the electronic states", "method": {"name": "r²SCAN, with Löwdin's projections of the states", "program": "our DFT code", "known_error": "In our tests on 61 crystals, our DFT code and VASP agreed within 0.05 eV on a centre and 1 point on a share nine times in ten, but another choice of orbitals often changes a share by 10 to 60% of itself, and typically moves a centre by 0.1 eV, or by 0.3 for an early metal's d and 0.7 for a metal's p."}, "notes": ["Our DFT code projects the states on free atoms' orbitals, made orthogonal by Löwdin's method, and our own script averages over energy, so counts and shares are approximate.", "A shell's centre is the mean energy of the middle 80% of its filled states, over all its element's atoms, and its marks are the means around their 10% and 90% points. Its count includes its share of the bonds, so a formally empty shell has one too.", "What a shell has below the lowest energy that is counted, as in the 2s bands of N, O and F, is left out, so its count can be short.", "Energies are from the valence-band top, and states are counted down to −12 eV, or −17 for Ga 4s. A shell may have gaps between its marks, so its centre is a mean and needn't be a level. Weight in a distant band can pull a mark far out, and the centre too.", "The shares of the highest filled and the lowest empty state are means over any states that are degenerate with them. Those within 0.3 eV can differ, since a flatter band nearby can outweigh that state.", "The remaining notes are on the crystal's structure and ground state.", "The gap of a halide in r²SCAN is typically 25 to 35% too narrow, by our tests."], "caution": "Some of these results are doubtful; see the notes after them.", "values": {"filled_shells": {"Ga 4s": {"electrons_per_atom": 0.4, "centre_eV": -5.06, "lower_mark_eV": -5.5, "upper_mark_eV": -4.0}, "Ga 4p": {"electrons_per_atom": 0.6, "centre_eV": -3.02, "lower_mark_eV": -3.9, "upper_mark_eV": -1.7}, "F 2p": {"electrons_per_atom": 5.7, "centre_eV": -1.57, "lower_mark_eV": -3.8, "upper_mark_eV": -0.2}}, "shares_within_0.3_eV_of_the_valence_band_top_percent": {"F 2p": 99, "the rest": 1}, "shares_within_0.3_eV_of_the_conduction_band_bottom_percent": {"Ga 4s": 45, "F 2p": 9, "Ga 4p": 2, "the rest": 44}, "shares_of_the_highest_filled_state_percent": {"F 2p": 99, "the rest": 1}, "shares_of_the_lowest_empty_state_percent": {"Ga 4s": 44, "F 2p": 7, "Ga 4p": 1, "the rest": 48}}, "structure": {"cell": {"a": 4.744, "b": 14.141, "c": 4.575}, "sites": [["Mg", "4b", 0, 0.1887, 0.25], ["Ga", "4b", 0, 0.4083, 0.25], ["F", "4a", 0.6626, 0, 0], ["F", "8c", 0.1716, 0.3026, 0.0338], ["F", "8c", 0.1953, 0.1018, 0.9973]], "relaxed_in": "r²SCAN", "starting_structure": "a calculated one, made by putting other elements into a structure from the Materials Project or the Crystallography Open Database and relaxing it with the learned potential PET-OMat"}, "ground_state": {"method": "r²SCAN", "program": "our DFT code", "energy_above_hull_meV_per_atom": 17, "magnetic_order": "none"}, "notes_on_the_results": {"notes": ["The rest of the states lies in shells that aren't named, such as most elements' outer s, or in no orbital, as between the atoms. At the conduction-band bottom it is so large that the named shells are a poor description. Most metals' empty p shells aren't projected on, so their neighbours' counts and shares take in part of that weight."]}, "run_times": {"this_property": ["Our DFT code, r²SCAN single point with density of states (14 atoms, 6×6×6 k-mesh, 2,028-point k-mesh for the density of states): 40 s on 16 vCPUs (AMD EPYC)."]}}